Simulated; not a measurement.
{"formula": "TlCoHfS3", "space_group": "P2_1/m", "property": "orbital make-up of the electronic states", "method": {"name": "r²SCAN, with Löwdin's projections of the states", "program": "our DFT code", "known_error": "In our tests on 61 crystals, our DFT code and VASP agreed within 0.05 eV on a centre and 1 point on a share nine times in ten, but another choice of orbitals often changes a share by 10 to 60% of itself, and typically moves a centre by 0.1 eV, or by 0.3 for an early metal's d and 0.7 for a metal's p."}, "notes": ["Our DFT code projects the states on free atoms' orbitals, made orthogonal by Löwdin's method, and our own script averages over energy, so counts and shares are approximate.", "A shell's centre is the mean energy of the middle 80% of its filled states, over all its element's atoms, and its marks are the means around their 10% and 90% points. Its count includes its share of the bonds, so a formally empty shell has one too.", "Energies are from the valence-band top, and states are counted down to −12 eV, or −17 for Tl 6s, Tl 6p, Hf 5d and S 3p. A shell may have gaps between its marks, so its centre is a mean and needn't be a level. Weight in a distant band can pull a mark far out, and the centre too.", "The shares of the highest filled and the lowest empty state are means over any states that are degenerate with them. Those within 0.3 eV can differ, since a flatter band nearby can outweigh that state.", "The rest of the states lies in shells that aren't named, such as most elements' outer s, or in no orbital, as between the atoms. Most metals' empty p shells aren't projected on, so their neighbours' counts and shares take in part of that weight.", "These states are calculated without spin–orbit coupling, which would split Hf 5d and Tl 6p.", "The remaining notes are on the crystal's structure and ground state.", "r²SCAN's large moments can open a gap in a chalcogenide or pnictide of Fe, Co or Ni that is really a metal, as FeSe is, though a real gap may also be over twice as wide.", "r²SCAN can choose the wrong magnetic order, or give one to a crystal that really has none.", "r²SCAN puts the magnetic metals Cr, Fe and Co too low in energy beside many of their compounds, so this crystal's energy above the hull may be too high."], "caution": "The crystal's structure or ground state is in some doubt; see the notes after the results.", "values": {"filled_shells": {"Tl 6s": {"electrons_per_atom": 1.9, "centre_eV": -5.31, "lower_mark_eV": -7.1, "upper_mark_eV": -2.5}, "Tl 6p": {"electrons_per_atom": 0.9, "centre_eV": null, "lower_mark_eV": null, "upper_mark_eV": -2.0}, "Co 3d": {"electrons_per_atom": 7.7, "centre_eV": -2.25, "lower_mark_eV": -4.6, "upper_mark_eV": -0.6}, "Hf 5d": {"electrons_per_atom": 2.8, "centre_eV": null, "lower_mark_eV": null, "upper_mark_eV": -1.1}, "S 3p": {"electrons_per_atom": 4.7, "centre_eV": -3.82, "lower_mark_eV": -5.8, "upper_mark_eV": -1.7}}, "shares_within_0.3_eV_of_the_valence_band_top_percent": {"Co 3d": 52, "S 3p": 29, "Hf 5d": 13, "Tl 6p": 1, "the rest": 5}, "shares_within_0.3_eV_of_the_conduction_band_bottom_percent": {"Co 3d": 49, "Hf 5d": 24, "S 3p": 10, "Tl 6p": 8, "the rest": 9}, "shares_of_the_highest_filled_state_percent": {"Co 3d": 45, "S 3p": 37, "Hf 5d": 14, "Tl 6p": 1, "the rest": 4}, "shares_of_the_lowest_empty_state_percent": {"Hf 5d": 75, "S 3p": 10, "Co 3d": 4, "Tl 6p": 3, "the rest": 8}}, "structure": {"cell": {"a": 8.492, "b": 3.664, "c": 9.295, "beta": 112.36}, "sites": [["Tl", "2e", 0.2329, 0.25, 0.2512], ["Co", "2e", 0.0768, 0.25, 0.6078], ["Hf", "2e", 0.6905, 0.25, 0.1632], ["S", "2e", 0.1146, 0.25, 0.8646], ["S", "2e", 0.5325, 0.25, 0.8581], ["S", "2e", 0.7861, 0.25, 0.4511]], "relaxed_in": "r²SCAN", "starting_structure": "a calculated one from the Alexandria database"}, "ground_state": {"method": "r²SCAN", "program": "our DFT code", "energy_above_hull_meV_per_atom": 4, "magnetic_order": "antiferromagnetic"}, "notes_on_the_results": {"notes": ["Part of Tl 6p lies far down, among the s bands, which pull its lower mark down to −13.8 eV, and can pull its centre too, which comes out at −6.09 eV, so neither is given as a value.", "Part of Hf 5d lies far down, among the s bands, which pull its lower mark down to −11.9 eV, and can pull its centre too, which comes out at −4.42 eV, so neither is given as a value.", "The remaining notes are on the crystal's structure and ground state.", "Against the structure on which the magnetic orders were first compared, the lowest one's relaxation strains the crystal by up to 1.4% and shifts atoms by up to 0.10 Å."]}, "run_times": {"this_property": ["Our DFT code, r²SCAN single point with density of states (24 atoms, 72 k-points, 360-point k-mesh for the density of states, spin-polarised): 13 min on 16 vCPUs (Intel Xeon)."]}}